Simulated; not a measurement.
{"formula": "Y3Pt4Al7", "space_group": "C2/m", "property": "relaxed structure and formation energy", "method": {"name": "r²SCAN", "program": "dft", "known_error": "On alloys and other crystals with few anions or none in our tests, it missed measured formation enthalpies by 0.05 eV per atom and volumes by 1.5% on average. Its competing phases and elements may have used one too. Put on one zero, their energies agreed within 0.13 meV per atom in nine of ten, but about one magnetic run in fifty ended in another state."}, "notes": ["A learned potential took the relaxation's first steps, and DFT finished it. No distortion of lower symmetry was looked for, except any that an order of spins or orbitals brings, so the crystal may be unstable against one.", "The values with spin–orbit coupling rest on a further run, with no atom moved. All the others leave it out.", "The hull is built from a list of measured and predicted phases of these elements, in the same method. Most of those were relaxed by a learned potential and then loosely by DFT, which in a few left the potential's cell as it was.", "In our tests the cohesive energies of 22 transition metals missed by 0.4 eV per atom on average, and a compound carries its elements' errors in proportion.", "The states at the Fermi level are averaged over about 0.1 eV.", "A label such as Y1 counts that element's sites, in the structure's order.", "The formation energy is relative to hcp Y (ferromagnetic in r²SCAN, unlike the real metal; the moments lower that metal by about 40 meV per Y atom), fcc Pt and fcc Al.", "Our list of phases has no other structure of this formula, so none was compared."], "structure": {"cell": {"a": 15.645, "b": 4.239, "c": 9.457, "beta": 125.55}, "sites": [["Y", "2a", 0, 0, 0], ["Y", "4i", 0.307, 0, 0.3036], ["Pt", "4i", 0.1171, 0, 0.8401], ["Pt", "4i", 0.3393, 0, 0.7189], ["Al", "2c", 0, 0, 0.5], ["Al", "4i", 0.1543, 0, 0.4215], ["Al", "4i", 0.318, 0, 0.9737], ["Al", "4i", 0.496, 0, 0.7068]], "relaxed_in": "r²SCAN", "before_relaxation": {"source": "a calculated one from the Alexandria database", "space_group": "C2/m", "cell": {"a": 15.751, "b": 4.253, "c": 9.485, "beta": 125.46}, "sites": [["Y", "2a", 0, 0, 0], ["Y", "4i", 0.3076, 0, 0.3042], ["Pt", "4i", 0.1177, 0, 0.8409], ["Pt", "4i", 0.3395, 0, 0.7195], ["Al", "2c", 0, 0, 0.5], ["Al", "4i", 0.155, 0, 0.4231], ["Al", "4i", 0.318, 0, 0.9725], ["Al", "4i", 0.4958, 0, 0.7071]]}}, "values": {"formation_energy_eV_per_atom": -1.087, "energy_above_hull_meV_per_atom": 23, "cohesive_energy_eV_per_atom": 5.39, "band_gap_eV": 0.0, "states_at_fermi_level_per_eV_per_atom": 0.44, "unenhanced_sommerfeld_coefficient_mJ_per_K2_per_mol_of_atoms": 1.03, "density_g_per_cm3": 8.04, "volume_Å3_per_atom": 18.22, "magnetic_order": "none", "formation_energy_with_spin_orbit_eV_per_atom": -1.08, "band_gap_with_spin_orbit_eV": 0.0, "states_at_fermi_level_with_spin_orbit_per_eV_per_atom": 0.44, "dimensions_of_bonding": 3, "is_polar": false, "nearest_neighbours_Å": {"Pt–Al": 2.52, "Y–Pt": 2.98}, "neighbours": {"Y1": "6 Pt (2 at 2.98 and 4 at 3.18 Å) and 10 Al (2 at 3.24, 4 at 3.44 and 4 at 3.46 Å)", "Y2": "4 Pt (2 at 3.03 and 2 at 3.10 Å) and 10 Al at 3.04 to 3.25 Å", "Pt1": "6 Al (2 at 2.56, 2 at 2.62 and 2 at 2.63 Å) and 3 Y (1 at 2.98 and 2 at 3.10 Å)", "Pt2": "5 Al at 2.52 to 2.62 Å and 4 Y (2 at 3.03 and 2 at 3.18 Å)", "Al1": "2 Pt at 2.62 Å (180° apart), 6 Al at 2.91 Å and 4 Y at 3.25 Å [distorted cuboctahedron]", "Al2": "3 Pt (2 at 2.53 and 1 at 2.61 Å), 5 Al (2 at 2.86, 1 at 2.91 and 2 at 3.24 Å) and 4 Y (2 at 3.13, 1 at 3.17 and 1 at 3.24 Å)", "Al3": "4 Pt (2 at 2.56 and 2 at 2.62 Å), 1 Al at 2.72 Å and 5 Y (2 at 3.04, 1 at 3.22 and 2 at 3.44 Å) [2 more Al at 3.24 Å]", "Al4": "3 Pt (1 at 2.52 and 2 at 2.63 Å), 5 Al (1 at 2.72, 2 at 2.86 and 2 at 2.91 Å) and 4 Y (1 at 3.14, 1 at 3.19 and 2 at 3.46 Å)"}, "shortest_distances_of_other_pairs_Å": {"Y–Y": 3.91, "Pt–Pt": 4.0}, "lowest_mixture_of_other_formulas": [{"formula": "Y4Pt9Al24", "space_group": "P-1", "share_of_atoms": 0.529, "formation_energy_eV_per_atom": -0.993, "structure_is_by_analogy": true}, {"formula": "YPtAl", "space_group": "Pnma", "share_of_atoms": 0.471, "formation_energy_eV_per_atom": -1.241, "structure_is_from": "the Materials Project"}], "energy_above_that_mixture_meV_per_atom": 23}, "notes_on_the_results": {"notes": ["The relaxed crystal is itself among the listed phases, one from Alexandria.", "No lower state came from starting with parallel or opposed spins."]}, "run_times": {"relaxation_and_ground_state": ["The learned potential PET-MAD, first guess at the structure, which DFT may not use (14 atoms): 11 s on 4 vCPUs (AMD EPYC).", "r²SCAN single point, 5 runs (14 atoms): from 12 s (135 k-points, light settings) to 18 s (160 k-points, light settings) on 4 vCPUs (AMD EPYC), summing to 79 s.", "r²SCAN single point, 10 runs: from 8 s (14 atoms, 135 k-points, spin-polarised, light settings) to 35 s (28 atoms, 72 k-points, spin-polarised, light settings) on 16 vCPUs, summing to 2.9 min.", "r²SCAN relaxation (14 atoms, 144 k-points, 5 steps): 14 s on 16 vCPUs (AMD EPYC).", "r²SCAN single point with band energies (14 atoms, 189 k-points, bands at 270 k-points): 21 s on 16 vCPUs (AMD EPYC).", "r²SCAN single point with density of states (14 atoms, 81 k-points, 648-point k-mesh for the density of states): 12 s on 16 vCPUs (AMD EPYC).", "r²SCAN+SOC single point with density of states (14 atoms, 81 k-points, 648-point k-mesh for the density of states): 37 s on 16 vCPUs (AMD EPYC).", "Together these used 74 vCPU-minutes."]}}